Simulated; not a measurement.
{"formula": "YSc2Al", "space_group": "Immm", "property": "optical response and colour of a metal", "method": {"name": "r²SCAN", "program": "dft", "known_error": "In our tests on 21 metals, its reflectance near 633 nm missed the measured one by 4 percentage points in the median, but by 19 to 28 in copper, TiN and AuAl₂, and in an earlier test by 38 in VN."}, "notes": ["The spectrum is that of independent particles, without local fields or spin–orbit coupling. The free electrons' damping isn't calculated, but taken as 0.1 eV. The transitions between bands are smeared by 0.1 eV, and their lifetimes, which would smooth peaks and dips, are left out.", "A reflectance is a flat surface's at normal incidence, and the colour is that of its mirror reflection in daylight. They and ε are means over polarisations. The film is free-standing and has that mean ε, and the sunlight is AM1.5G. The sphere is far smaller than the wavelength, and a value for a range is a mean over photon energy.", "The lowest plasmon is taken as the first energy at which ε₁ rises through zero with an ε₂ under 2, or under 5 if that zero is sharp. The strongest peak of energy loss can lie far higher. Over 8 eV ε₁ often grazes zero, so the plasmon can be many eV wide, and another zero could have counted. Its energy hasn't been tested against measurement."], "values": {"unscreened_plasma_energy_of_free_electrons_eV": 2.89, "least_unscreened_plasma_energy_over_polarisations_eV": 2.49, "polarisation_of_plasmon_and_onset": "along b", "lowest_plasmon_eV": 12.93, "interband_onset_eV": null, "reflectance_percent": {"450 nm": 52, "550 nm": 54, "633 nm": 54, "650 nm": 54}, "permittivity_at_633_nm": {"ε1": -0.51, "ε2": 20}, "interband_ε2": {"0.5 eV": 44, "0.75 eV": 33, "1 eV": 28, "1.25 eV": 24, "1.5 eV": 23, "2 eV": 20, "3 eV": 12, "5 eV": 6.1}, "plasmonic_quality_−ε1/ε2_at_633_nm": 0.03, "colour_CIELAB": {"L*": 78, "a*": 1, "b*": 2, "C*": 2}, "sunlight_absorbed_by_an_opaque_piece_percent": 45, "daylight_through_a_10_nm_film_percent": 26, "width_of_hyperbolic_range_eV": 0.0, "absorption_of_a_small_sphere_in_water_um2_per_um3": {"400 to 700 nm": 18, "700 to 1350 nm": 5.7}, "mean_interband_ε2_from_800_to_2500_nm": 29}, "structure": {"cell": {"a": 3.531, "b": 5.135, "c": 10.733}, "sites": [["Y", "2a", 0, 0, 0], ["Sc", "4j", 0.5, 0, 0.2817], ["Al", "2c", 0.5, 0.5, 0]], "relaxed_in": "r²SCAN", "starting_structure": "a calculated one from the Alexandria database"}, "ground_state": {"method": "r²SCAN", "program": "dft", "energy_above_hull_meV_per_atom": 47, "magnetic_order": "none"}, "notes_on_the_results": {"notes": ["The free electrons' plasma energy is 2.89 eV (2.9 along a, 3.2 along b and 2.5 along c). The plasmon is given for light polarised along b, where the crystal conducts best. That polarisation's ε₁ first rises through zero at 1.17 eV, but with an ε₂ of 20 that is too damped to count as a plasmon. The lowest zero that is sharp, or has little loss, is the plasmon at 12.93 eV.", "For light polarised along b, the ε₂ of the transitions between bands is already over 1 at 0.3 eV, the lowest energy that is looked at, so no onset is given. A clear window, in which it stays under 1 just above the plasmon, is looked for only where the plasmon lies under 5 eV.", "At 633 nm, by axis, ε is −2.1 + 21i along a, 1.1 + 21i along b and −0.46 + 18i along c. Depending on the polarisation, it reflects 56% along a, 54% along b and 52% along c, a contrast of 4 points.", "The absorption of a small sphere of it in water has no strong, clear peak between 0.5 and 5 eV, but rises to 83 μm² per μm³ by 5 eV. The sphere's plasmon needs ε₁ near −3.5 and a small ε₂.", "From 6.03 eV to 6.82 eV, ε₁ is negative for one polarisation and positive for another, and that is the widest of several such stretches. But to count as hyperbolic it has to be larger in size than ε₂ in both, and no such range is 0.05 eV wide. Within that stretch it comes nearest at 6.56 eV, where ε is −2.4 + 4.0i along a, −2.3 + 4.7i along b and 1.1 + 4.5i along c."]}, "run_times": {"this_property": ["r²SCAN single point with independent-particle optics (4 atoms, 576 k-points, 62 bands, k·p interpolation between the k-points): 35 s on 4 vCPUs (AMD EPYC)."]}}